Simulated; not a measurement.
{"formula": "Ti6MnCo5", "space_group": "Immm", "property": "magnetic ground state among collinear orders", "method": {"name": "r²SCAN", "program": "dft", "known_error": "On metals of V to Ni other than oxides and halides in our tests, it told rightly whether a magnet has a net moment or is an antiferromagnet in 82 of 96, made strong magnets' net moments 14% too large on average, and gave moments to 13 of 22 that have no magnetic order. Its competing phases and elements may have used any of our builds. Put on one zero, their energies agreed within 0.13 meV per atom in nine of ten, but about one magnetic run in fifty ended in another state."}, "notes": ["The moments are spins alone, and a site's is that within a sphere whose radius is about 0.4 of its atom's shortest bond.", "A label such as Ti1 counts that element's sites, in the structure's order.", "The polarisation is averaged over about 0.1 eV.", "Moments that are too large can reverse the polarisation's sign, as they do in iron.", "r²SCAN puts the magnetic metals Cr, Fe and Co too low in energy beside many of their compounds, so one that has been made can seem unstable, most of all where that element is among its competing phases.", "In our tests r²SCAN made most magnetic metals' net moments too large, a few by over half. A weak moment can be several times too large, and even a large one may not be real."], "caution": "Some of these results are doubtful; see the notes after them.", "structure": {"cell": {"a": 4.22, "b": 5.951, "c": 12.651}, "sites": [["Ti", "4g", 0, 0.2462, 0], ["Ti", "8l", 0, 0.2522, 0.335], ["Mn", "2b", 0, 0.5, 0.5], ["Co", "2c", 0.5, 0.5, 0], ["Co", "4i", 0, 0, 0.1668], ["Co", "4j", 0.5, 0, 0.3329]], "relaxed_in": "r²SCAN", "starting_structure": "a calculated one from the Alexandria database"}, "values": {"magnetic_order": "ferromagnetic", "kind_of_order_is_decided_in_this_method": true, "net_moment_μB_per_formula_unit": 3.74, "magnetisation_T": 0.27, "site_moments_μB": {"Ti1": -0.31, "Ti2": -0.32, "Mn": 0.54, "Co1": 1.31, "Co2": 1.32, "Co3": 1.34}, "spin_polarisation_at_fermi_level_percent": 65, "list_of_orders": [{"order": "parallel spins", "energy_meV_per_magnetic_atom": 0}, {"order": "spins opposed in half of the Co1–Mn pairs at 2.98 Å, 1/4 of the Co2–Co3 pairs at 2.98 Å and none of the Co2–Mn pairs at 2.98 Å (0.4 μB on Mn)", "energy_meV_per_magnetic_atom": 36}, {"order": "spins opposed in none of the Co1–Mn pairs at 2.98 Å, half of the Co2–Co3 pairs at 2.98 Å and none of the Co2–Mn pairs at 2.98 Å", "energy_meV_per_magnetic_atom": 50}, {"order": "spins opposed in all of the Co1–Mn pairs at 2.98 Å, half of the Co2–Co3 pairs at 2.98 Å and none of the Co2–Mn pairs at 2.98 Å (0.3 μB on Mn)", "energy_meV_per_magnetic_atom": 51}]}, "ground_state": {"method": "r²SCAN", "program": "dft", "energy_above_hull_meV_per_atom": 1}, "notes_on_the_results": {"notes": ["By their coarse meshes of k-points, the list's energies can be several meV off.", "The opposed moments on Ti are too small to count in the order's name, and over 0.5 μB they would make it ferrimagnetic.", "This is the lowest state found from 39 collinear starts. The list's distances and energies, per Mn or Co atom, are from rougher runs with fewer k-points, on the structure relaxed from parallel spins. With the two compared states relaxed and with the full k-points, the best other state of short period (spins opposed in none of the Co1–Mn pairs at 2.98 Å, half of Co2–Co3 at 2.98 Å and none of Co2–Mn at 2.98 Å) lies 47 meV per Mn or Co atom higher. An order that turns over less often, as with two layers up and two down, or unevenly, as with one spin in four, lies closer to parallel spins, at +34 meV per Mn or Co atom with the full k-points, but isn't counted as the best other state. The list leaves out further states, from +59 up."]}}